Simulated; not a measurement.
{"formula": "CeNi2Sn2", "space_group": "I4/mmm", "property": "magnetic ground state among collinear orders", "method": {"name": "r²SCAN", "program": "dft", "known_error": "On compounds of Ce, Yb and the actinides in our tests, it told rightly whether a magnet has a net moment or is an antiferromagnet in 29 of 41, and gave moments to 30 of 43 that have no magnetic order. Its competing phases and elements may have used any of our builds. Put on one zero, their energies agreed within 0.13 meV per atom in nine of ten, but about one magnetic run in fifty ended in another state."}, "notes": ["The moments are spins alone, and a site's is that within a sphere whose radius is about 0.4 of its atom's shortest bond.", "The values with spin–orbit coupling rest on a further run, with no atom moved and the spins started along c. All the others leave it out. A small change in Ce's spin doesn't show that the coupling matters little.", "A real form can lie above another if it is made at high pressure or temperature. DFT can also misrank two forms, as r²SCAN puts rutile above anatase, and hcp Co above bcc.", "r²SCAN leaves the 4f electron of trivalent Ce at the Fermi level, which can make an insulator a metal. A partly filled 4f shell has several states in r²SCAN, and a calculation can end in one that is up to 0.1 eV per atom above the lowest.", "r²SCAN can give a metal moments that are too large, or that the real one lacks, and can choose the wrong order.", "The moment on Ce is the spin alone, without the orbital moment, which opposes the spin and is usually larger."], "caution": "Some of these results are doubtful; see the notes after them.", "structure": {"cell": {"a": 4.441, "c": 10.359}, "sites": [["Ce", "2a", 0, 0, 0], ["Ni", "4d", 0, 0.5, 0.25], ["Sn", "4e", 0, 0, 0.3613]], "relaxed_in": "r²SCAN", "starting_structure": "a calculated one from the Materials Project"}, "values": {"magnetic_order": "antiferromagnetic", "kind_of_order_is_decided_in_this_method": true, "net_moment_μB_per_formula_unit": 0.0, "site_moments_μB": {"Ce": [1.0, -1.0]}, "with_spin_orbit": {"sizes_of_spin_moments_μB": {"Ce": 0.99}}, "without_it_on_the_same_k_points": {"sizes_of_spin_moments_μB": {"Ce": 1.0}}, "list_of_orders": [{"order": "the ground state's order (spins opposed in none of the Ce–Ce pairs at 4.44 Å and all at 6.06 Å)", "energy_meV_per_magnetic_atom": -6.4}, {"order": "spins opposed in 3/4 of the Ce–Ce pairs at 4.44 Å and half at 6.06 Å", "energy_meV_per_magnetic_atom": -6.1}, {"order": "spins opposed in half of the Ce–Ce pairs at 4.44 Å and half at 6.06 Å", "energy_meV_per_magnetic_atom": -3.9}, {"order": "parallel spins", "energy_meV_per_magnetic_atom": 0}, {"order": "spins opposed in all of the Ce–Ce pairs at 4.44 Å and half at 6.06 Å", "energy_meV_per_magnetic_atom": 27}]}, "ground_state": {"method": "r²SCAN", "program": "dft", "energy_above_hull_meV_per_atom": 64}, "notes_on_the_results": {"notes": ["By their coarse meshes of k-points, the list's energies can be several meV off.", "The crystal lies 64 meV per atom above another structure of this formula, one from OQMD in space group P2_1/m.", "Spins are parallel out to 4.44 Å, and opposed in all of the Ce–Ce pairs at 6.06 Å and in none at 6.28 Å. The spins form alternating (001) layers, 5.2 Å apart.", "This is the lowest state found from six collinear starts. The list's distances and energies, per Ce, are from rougher runs with fewer k-points, on the structure relaxed from parallel spins. With the full k-points, and relaxed only where that promised a gain, this state lies 5.1 meV per Ce below parallel spins. Relaxing this order promised next to no gain, so its structure is the one to which the parallel start relaxed. The list leaves out the state without moments, which lies at +295."]}}